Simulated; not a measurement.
{"formula": "Ca2RhCuN", "space_group": "P4/mmm", "property": "orbital make-up of the electronic states", "method": {"name": "r²SCAN, with Löwdin's projections of the states", "program": "our DFT code", "known_error": "In our tests on 61 crystals, our DFT code and VASP agreed within 0.05 eV on a centre and 1 point on a share nine times in ten, but another choice of orbitals often changes a share by 10 to 60% of itself, and typically moves a centre by 0.1 eV, or by 0.3 for an early metal's d and 0.7 for a metal's p."}, "notes": ["Our DFT code projects the states on free atoms' orbitals, made orthogonal by Löwdin's method, and our own script averages over energy, so counts and shares are approximate.", "A shell's centre is the mean energy of the middle 80% of its filled states, over all its element's atoms, and its marks are the means around their 10% and 90% points. Its count includes its share of the bonds, so a formally empty shell has one too.", "What a shell has below the lowest energy that is counted, as in the 2s bands of N, O and F, is left out, so its count can be short.", "Energies are from the Fermi level, and states are counted down to −12 eV. A shell may have gaps between its marks, so its centre is a mean and needn't be a level. Weight in a distant band can pull a mark far out, and the centre too.", "Densities of states are of both spins, and are converged to about 5%, except beside narrow peaks and in dips. Those at the Fermi level are averaged over about 0.1 eV, so beside a steep edge they take in its tail.", "The rest of the states lies in shells that aren't named, such as most elements' outer s, or in no orbital, as between the atoms. Most metals' empty p shells aren't projected on, so their neighbours' counts and shares take in part of that weight.", "The empty d shell of Ca is projected on for the shares, and not for the counts.", "The d shell of Ca is wide enough to take in part of the neighbours' states, so its weight at the Fermi level can be too high."], "structure": {"cell": {"a": 4.951, "c": 3.773}, "sites": [["Ca", "2e", 0, 0.5, 0.5], ["Rh", "1a", 0, 0, 0], ["Cu", "1c", 0.5, 0.5, 0], ["N", "1b", 0, 0, 0.5]], "relaxed_in": "r²SCAN", "starting_structure": "a calculated one from the Alexandria database"}, "values": {"filled_shells": {"Rh 4d": {"electrons_per_atom": 8.1, "centre_eV": -2.77, "lower_mark_eV": -5.7, "upper_mark_eV": -1.2}, "Cu 3d": {"electrons_per_atom": 9.9, "centre_eV": -2.5, "lower_mark_eV": -2.8, "upper_mark_eV": -2.1}, "N 2p": {"electrons_per_atom": 4.4, "centre_eV": -4.52, "lower_mark_eV": -6.6, "upper_mark_eV": -1.5}}, "states_at_the_fermi_level_per_eV_per_atom": 0.38, "mean_states_per_eV_per_atom_in_ranges_from_the_fermi_level": {"−1.5 to 0 eV": 0.42, "−0.3 to 0 eV": 0.39, "0 to 0.3 eV": 0.36, "0 to 1.5 eV": 0.48}, "shares_at_the_fermi_level_percent": {"Ca 3d": 34, "Rh 4d": 24, "N 2p": 15, "Cu 3d": 2, "the rest": 26}, "states_at_the_fermi_level_per_eV_per_atom_of_its_element": {"Ca 3d": 0.32, "Rh 4d": 0.45, "Cu 3d": 0.039, "N 2p": 0.28}}, "ground_state": {"method": "r²SCAN", "program": "our DFT code", "energy_above_hull_meV_per_atom": 127, "magnetic_order": "none"}, "notes_on_the_results": {"notes": ["Within 1.5 eV of the Fermi level the density of states, per eV and atom and averaged over about 0.1 eV, is highest (0.65) at +1.45 eV. Within 1.5 eV of the Fermi level it is lowest (0.28) at +0.55 eV."]}, "run_times": {"this_property": ["Our DFT code, r²SCAN single point with density of states, 2 runs (5 atoms, 490 k-points, 2,873-point k-mesh for the density of states): 31 s each on 4 vCPUs (Intel Xeon).", "Of these, the runs added for the analysis of the shells (methods run: r²SCAN) used 2.1 vCPU-minutes.", "Of these, the runs added for the analysis of the Fermi level (methods run: r²SCAN) used 2.1 vCPU-minutes.", "A calculation may also rest on runs that weren't added for it."]}}